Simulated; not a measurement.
{"formula": "Gd3U2O10", "space_group": "Cm", "property": "band gap", "method": {"name": "HSE06, without phonons or spin–orbit coupling", "program": "dft", "known_error": "We have no test on such magnets, and in our tests on four magnetic dioxides of actinides HSE06 missed the measured gap by 0.3 eV on average."}, "notes": ["The least direct gap is taken within one spin.", "Spin–orbit coupling, which is left out, splits a partly filled f shell, and may change this gap markedly.", "Coordinates of k are in the reciprocal axes of the conventional cell.", "The remaining notes are on the crystal's structure and ground state.", "The ground state's moments on uranium are the spins alone, without the orbital moments that spin–orbit coupling brings. The real moments on uranium, and their order, may be quite different, or they may vanish.", "r²SCAN+U can choose the wrong magnetic order, or give one to a crystal that really has none.", "With a U, an order of the f orbitals can distort a crystal far more than it really does."], "caution": "The crystal's structure or ground state is in some doubt; see the notes after the results.", "structure": {"cell": {"a": 11.807, "b": 5.38, "c": 8.38, "beta": 133}, "sites": [["Gd", "2a", 0, 0, 0], ["Gd", "2a", 0.2035, 0, 0.8075], ["Gd", "2a", 0.6018, 0, 0.402], ["U", "2a", 0.4061, 0, 0.609], ["U", "2a", 0.8004, 0, 0.1997], ["O", "4b", 0.0957, 0.2695, 0.8959], ["O", "4b", 0.2109, 0.2473, 0.3006], ["O", "4b", 0.3066, 0.2383, 0.6909], ["O", "4b", 0.3966, 0.2572, 0.1122], ["O", "4b", 0.4981, 0.244, 0.5142]], "relaxed_in": "r²SCAN+U (U = 1 eV on uranium)", "starting_structure": "a guess, made by putting other elements into another crystal's structure, and relaxing or resizing it with learned potentials"}, "values": {"band_gap_eV": 2.33, "gap_type": "indirect", "valence_top_at": "zone-boundary point k = (0.5, 0.5, −0.5)", "conduction_bottom_at": "zone-boundary point k = (1, 0, 0)", "least_direct_gap_eV": 2.42, "least_direct_gap_at": "zone-boundary point k = (0.5, 0.5, 0)", "band_gap_with_spin_orbit_eV": null, "sizes_of_the_largest_moments_within_atomic_spheres_μB": {"Gd": 6.89, "U": 0.87}}, "ground_state": {"method": "r²SCAN+U", "program": "dft", "energy_above_hull_meV_per_atom": 9, "band_gap_eV": 1.1, "band_gap_with_spin_orbit_eV": 0.85, "magnetic_order": "ferrimagnetic", "kind_of_order_is_decided_in_this_method": false}, "notes_on_the_results": {"notes": ["Both edges belong to the minority spin.", "HSE06 with spin–orbit coupling isn't set up here for magnets. The change that the coupling makes in r²SCAN+U would leave a gap of 2.09 eV, but what it does to this partly filled shell there needn't hold in HSE06.", "The remaining notes are on the crystal's structure and ground state.", "The crystal's relaxation began in space group C2/m with 15 atoms in the primitive cell, and didn't keep that symmetry.", "Another structure of this formula, one built by analogy with a form of La₃U₂O₁₀, in space group P-1, lies 9 meV per atom below the crystal.", "The magnetic order is undecided, since the lowest states are too close to rank with confidence.", "Against the structure on which the magnetic orders were first compared, the lowest one's relaxation shifts atoms by up to 0.05 Å."]}, "run_times": {"this_property": ["HSE06 single point with band energies, 2 runs (15 atoms, 45 k-points, bands at 6 k-points, spin-polarised): 11 to 18 min each on 16 vCPUs (Intel Xeon).", "PBEsol+U single point, 2 runs (15 atoms, 18 k-points, spin-polarised): 31 to 70 s each on 4 vCPUs (Intel Xeon).", "PBEsol+U search for the lowest filling of the orbitals (15 atoms, 18 k-points, spin-polarised, light settings): 4.2 min on 4 vCPUs (Intel Xeon).", "Together these used 8.1 vCPU-hours."]}}